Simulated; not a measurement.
{"material": "amorphous B₂O₃ on Ge", "family": "amorphous insulators on silicon, germanium and other cubic channels", "design": {"channel": "Ge", "host": "B", "guest": null, "share": 0.1, "nitrogen": 0}, "what": "one periodic stack of amorphous B₂O₃ and Ge(001), with two interfaces", "formula": "B64Ge88O112", "method": "A stack is periodic, with two abrupt interfaces on Ge(001), and has no native oxide, interlayer, hydrogen or fixed charge. The insulator has just enough extra anions to take the electrons of the faces' cut bonds. The insulator was melted and quenched between the faces by the learned potential PET-MAD, with every mass set to 25 u, under restraints that keep the channel whole, its back bonds free of anions, the anions apart and the film unpolarised. Then r²SCAN relaxed it for up to about eight steps at one k-point, with the channel's inner planes held, and lined up the two sides by the potentials at their atoms. The insulator's edges are medians over 6 cells of the glass alone, which PET-MAD quenched and r²SCAN relaxed. They are from PBE0 with 1/ε∞ of exact exchange, in one snapshot of PET-MAD's zero-point and 300 K vibrations. The channel's edges are HSE06's at r²SCAN's lattice, with the valence edge raised as spin–orbit coupling raises r²SCAN's. The code is our DFT code, but for the channel's lattice and spin–orbit shift and the glass's ε∞, which are VASP's.", "check_against_measurements": {"summary": "This method failed its check, against internal photoemission from one group on 12 channels and photoemission from seven groups on silicon. Between channels, a change in the insulator's conduction edge over the channel's valence edge was 0.68 eV off (root mean square), where 0.5 was allowed and predicting no change gives 0.70. A change of insulator was 0.69 eV off for electrons, against 0.64, and 0.87 for holes, against 0.92. Without silica, both were about twice as far off as predicting no change. Against internal photoemission, the conduction edges of insulators other than silica lay 0.5 eV too low on silicon, on average, and 0.5 eV too high on germanium. Barriers for holes were 0.7 eV too high on average, and Al₂O₃'s and HfO₂'s on silicon 0.9 to 2.3 eV too high. Nine of the alloy channels weren't compared, SiGe among them. The channel's gap, which the barrier for electrons subtracts, is unchecked, as are the density, the permittivity and the bonds.", "properties": {}}, "caveats": ["The potential feels no long-range field, and it sets where the ions near the interface end up, and so the interface's dipole. Melting eight pairs again in r²SCAN moved their mean barriers by up to 0.7 eV, and the standard errors leave that out.", "A stack has a gap if r²SCAN gives it over 0.3 eV at its one k-point. The others are averaged in, and the mean is unsound if they are the majority.", "By our own rule, a cell is partly crystallised if its cations' strongest Bragg peak is over half a perfect crystal's. Glassy ones have 0.15 to 0.4 of it, and some lie between.", "The hybrid's gaps of these glasses can miss those of real films by about 2 eV either way. Silica's is 9.9 eV against a measured 8.9 (Afanas'ev and Stesmans, 2000)."], "this_stack": {"electron_barrier_ev": 3.624, "hole_barrier_ev": 6.141, "r2scan_gap_at_one_k_point_ev": 0.987}, "mean_of_all_stacks": {"electron_barrier_ev": 5.147, "hole_barrier_ev": 4.619, "percent_with_a_gap": 80.0}, "partly_crystallised": false, "strongest_bragg_peak_of_the_cations": 0.153, "mean_atom_of_the_channel_faces": {"bonds_to_insulator_anions": 2.062, "bonds_to_insulator_cations": 0.0, "bonds_along_the_face": 0.0, "share_with_under_four_bonds": 0.0}, "largest_force_left_ev_angstrom": 0.081, "quench_ps": 13.8, "structure_from_learned_potential": {"lattice_angstrom": [[11.361, 0.0, 0.0], [0.0, 11.361, 0.0], [0.0, 0.0, 36.335]], "sites_fractional": [["Ge", 0.9857, 0.9681, 0.3943], ["Ge", 0.2691, 0.2612, 0.3888], ["Ge", 0.9875, 0.4844, 0.3894], ["Ge", 0.2721, 0.7555, 0.3827], ["Ge", 0.4683, 0.9673, 0.3921], ["Ge", 0.7885, 0.2681, 0.3918], ["Ge", 0.4748, 0.4688, 0.3906], ["Ge", 0.7735, 0.7607, 0.3865], ["Ge", 0.131, 0.3762, 0.3518], ["Ge", 0.3771, 0.1177, 0.352], ["Ge", 0.1244, 0.8726, 0.3509], ["Ge", 0.3867, 0.6161, 0.3483], ["Ge", 0.6301, 0.3676, 0.3551], ["Ge", 0.8856, 0.1194, 0.3538], ["Ge", 0.626, 0.8771, 0.3532], ["Ge", 0.8812, 0.6218, 0.3491], ["Ge", 0.0041, 0.2489, 0.3138], ["Ge", 0.2473, 0.0009, 0.3129], ["Ge", 0.0025, 0.7494, 0.3117], ["Ge", 0.2499, 0.501, 0.312], ["Ge", 0.5035, 0.2468, 0.3142], ["Ge", 0.7509, 0.0038, 0.3143], ["Ge", 0.5066, 0.751, 0.3125], ["Ge", 0.7463, 0.4981, 0.3137], ["Ge", 0.125, 0.125, 0.2736], ["Ge", 0.375, 0.375, 0.2736], ["Ge", 0.125, 0.625, 0.2736], ["Ge", 0.375, 0.875, 0.2736], ["Ge", 0.625, 0.125, 0.2736], ["Ge", 0.875, 0.375, 0.2736], ["Ge", 0.625, 0.625, 0.2736], ["Ge", 0.875, 0.875, 0.2736], ["Ge", 0.0, 0.0, 0.2345], ["Ge", 0.25, 0.25, 0.2345], ["Ge", 0.0, 0.5, 0.2345], ["Ge", 0.25, 0.75, 0.2345], ["Ge", 0.5, 0.0, 0.2345], ["Ge", 0.75, 0.25, 0.2345], ["Ge", 0.5, 0.5, 0.2345], ["Ge", 0.75, 0.75, 0.2345], ["Ge", 0.125, 0.375, 0.1954], ["Ge", 0.375, 0.125, 0.1954], ["Ge", 0.125, 0.875, 0.1954], ["Ge", 0.375, 0.625, 0.1954], ["Ge", 0.625, 0.375, 0.1954], ["Ge", 0.875, 0.125, 0.1954], ["Ge", 0.625, 0.875, 0.1954], ["Ge", 0.875, 0.625, 0.1954], ["Ge", 0.0, 0.25, 0.1563], ["Ge", 0.25, 0.0, 0.1563], ["Ge", 0.0, 0.75, 0.1563], ["Ge", 0.25, 0.5, 0.1563], ["Ge", 0.5, 0.25, 0.1563], ["Ge", 0.75, 0.0, 0.1563], ["Ge", 0.5, 0.75, 0.1563], ["Ge", 0.75, 0.5, 0.1563], ["Ge", 0.125, 0.125, 0.1173], ["Ge", 0.375, 0.375, 0.1173], ["Ge", 0.125, 0.625, 0.1173], ["Ge", 0.375, 0.875, 0.1173], ["Ge", 0.625, 0.125, 0.1173], ["Ge", 0.875, 0.375, 0.1173], ["Ge", 0.625, 0.625, 0.1173], ["Ge", 0.875, 0.875, 0.1173], ["Ge", 0.0089, 0.9912, 0.0768], ["Ge", 0.2453, 0.2469, 0.0764], ["Ge", 0.9964, 0.5061, 0.0776], ["Ge", 0.2496, 0.7528, 0.0796], ["Ge", 0.4965, 0.0076, 0.0766], ["Ge", 0.7528, 0.2466, 0.0775], ["Ge", 0.5037, 0.4998, 0.0812], ["Ge", 0.7558, 0.7518, 0.0756], ["Ge", 0.1213, 0.3791, 0.04], ["Ge", 0.3725, 0.1337, 0.0336], ["Ge", 0.1595, 0.8921, 0.0371], ["Ge", 0.385, 0.6292, 0.0452], ["Ge", 0.6201, 0.3762, 0.0423], ["Ge", 0.8893, 0.126, 0.039], ["Ge", 0.6318, 0.8887, 0.0398], ["Ge", 0.8995, 0.6439, 0.0337], ["Ge", 0.9838, 0.2762, 0.997], ["Ge", 0.3259, 0.9967, 0.9817], ["Ge", 0.0861, 0.73, 0.9952], ["Ge", 0.2618, 0.5029, 0.009], ["Ge", 0.4658, 0.3027, 0.9985], ["Ge", 0.7472, 0.026, 0.0006], ["Ge", 0.4948, 0.7653, 0.0062], ["Ge", 0.7616, 0.4971, 0.0081], ["B", 0.8921, 0.2133, 0.6292], ["O", 0.683, 0.545, 0.9692], ["O", 0.2357, 0.0583, 0.4701], ["O", 0.8708, 0.1563, 0.5982], ["B", 0.6448, 0.6425, 0.9508], ["B", 0.1823, 0.8593, 0.9392], ["O", 0.754, 0.7648, 0.6921], ["B", 0.6034, 0.7044, 0.6316], ["B", 0.2695, 0.0351, 0.5054], ["O", 0.6176, 0.9159, 0.4729], ["O", 0.4264, 0.2621, 0.7426], ["O", 0.1279, 0.6043, 0.6233], ["B", 0.9664, 0.8706, 0.7967], ["O", 0.7061, 0.5294, 0.8232], ["B", 0.8682, 0.6368, 0.5325], ["O", 0.6187, 0.0082, 0.9295], ["B", 0.666, 0.6838, 0.695], ["O", 0.1794, 0.1151, 0.599], ["O", 0.656, 0.1495, 0.9895], ["B", 0.3555, 0.8554, 0.648], ["O", 0.4419, 0.0931, 0.7059], ["O", 0.3105, 0.8192, 0.5531], ["O", 0.7349, 0.445, 0.7555], ["O", 0.4171, 0.7218, 0.7787], ["B", 0.4051, 0.1441, 0.7384], ["B", 0.6383, 0.5141, 0.7458], ["O", 0.8668, 0.4321, 0.9242], ["B", 0.8529, 0.7906, 0.712], ["O", 0.636, 0.1175, 0.4792], ["O", 0.1347, 0.7214, 0.5697], ["B", 0.8369, 0.8189, 0.5028], ["O", 0.9182, 0.0671, 0.5432], ["B", 0.6784, 0.7643, 0.8954], ["O", 0.9207, 0.1037, 0.7274], ["B", 0.1353, 0.7336, 0.4954], ["B", 0.1748, 0.6209, 0.5494], ["O", 0.1982, 0.9688, 0.9556], ["O", 0.8542, 0.9343, 0.4966], ["B", 0.871, 0.0458, 0.5096], ["B", 0.7441, 0.1531, 0.4664], ["B", 0.2967, 0.0432, 0.8525], ["B", 0.1556, 0.0711, 0.6337], ["O", 0.5122, 0.044, 0.4319], ["O", 0.8759, 0.8617, 0.4088], ["O", 0.2846, 0.7898, 0.6334], ["O", 0.365, 0.8577, 0.4068], ["B", 0.4335, 0.5999, 0.7701], ["O", 0.0344, 0.9475, 0.8902], ["O", 0.2938, 0.8916, 0.787], ["O", 0.4289, 0.0558, 0.9496], ["O", 0.5177, 0.5456, 0.4303], ["B", 0.1798, 0.0463, 0.568], ["B", 0.7272, 0.6659, 0.5808], ["B", 0.8973, 0.2176, 0.7356], ["B", 0.8042, 0.5286, 0.8464], ["O", 0.214, 0.0889, 0.5346], ["O", 0.8908, 0.5498, 0.5067], ["B", 0.3228, 0.4166, 0.6541], ["B", 0.9334, 0.4302, 0.889], ["B", 0.5841, 0.0244, 0.4615], ["B", 0.4072, 0.9805, 0.6985], ["O", 0.2136, 0.1123, 0.6642], ["O", 0.7485, 0.7588, 0.4848], ["O", 0.8545, 0.6369, 0.8528], ["B", 0.5327, 0.3135, 0.7434], ["O", 0.2805, 0.3051, 0.6527], ["O", 0.2407, 0.7086, 0.8144], ["B", 0.1099, 0.4978, 0.7395], ["O", 0.1439, 0.9318, 0.5722], ["O", 0.8169, 0.6045, 0.5648], ["O", 0.3584, 0.4084, 0.9833], ["B", 0.1607, 0.0843, 0.4421], ["O", 0.6083, 0.7695, 0.8652], ["B", 0.3215, 0.7778, 0.7923], ["O", 0.0805, 0.9809, 0.6402], ["O", 0.4041, 0.0431, 0.8514], ["B", 0.0997, 0.7096, 0.608], ["O", 0.6658, 0.7466, 0.5602], ["B", 0.1058, 0.6436, 0.434], ["O", 0.0068, 0.3252, 0.8889], ["B", 0.0021, 0.8564, 0.8667], ["O", 0.9622, 0.8922, 0.833], ["B", 0.5656, 0.8004, 0.5737], ["B", 0.335, 0.9615, 0.7592], ["O", 0.8312, 0.2564, 0.7643], ["O", 0.4635, 0.8815, 0.9137], ["O", 0.1943, 0.6468, 0.4085], ["O", 0.8128, 0.2546, 0.6557], ["O", 0.4033, 0.4494, 0.6803], ["O", 0.6904, 0.6533, 0.4121], ["O", 0.3737, 0.849, 0.9899], ["B", 0.7348, 0.3265, 0.7604], ["O", 0.6815, 0.6609, 0.9156], ["O", 0.3027, 0.4885, 0.6254], ["O", 0.0039, 0.5382, 0.8871], ["O", 0.3988, 0.5739, 0.7337], ["O", 0.1967, 0.2513, 0.7109], ["B", 0.5981, 0.5645, 0.8169], ["O", 0.0217, 0.2501, 0.9517], ["O", 0.066, 0.0112, 0.4343], ["O", 0.403, 0.7243, 0.8776], ["B", 0.5101, 0.7001, 0.8624], ["O", 0.1679, 0.599, 0.9837], ["O", 0.7978, 0.9613, 0.9591], ["B", 0.5927, 0.6385, 0.4343], ["O", 0.2582, 0.818, 0.9125], ["B", 0.0386, 0.2442, 0.9133], ["B", 0.6425, 0.8008, 0.4728], ["B", 0.0992, 0.0448, 0.8823], ["B", 0.72, 0.9423, 0.9307], ["O", 0.7419, 0.4254, 0.4724], ["O", 0.0958, 0.1444, 0.9015], ["O", 0.1434, 0.837, 0.5134], ["B", 0.8174, 0.3553, 0.9455], ["O", 0.013, 0.7446, 0.8783], ["O", 0.3708, 0.3647, 0.4083], ["O", 0.1453, 0.4638, 0.7039], ["O", 0.9354, 0.3003, 0.7099], ["O", 0.5645, 0.7199, 0.9649], ["B", 0.2793, 0.603, 0.8097], ["O", 0.8473, 0.4271, 0.8586], ["B", 0.2298, 0.225, 0.6751], ["O", 0.8813, 0.9069, 0.7141], ["B", 0.3731, 0.813, 0.9022], ["B", 0.5005, 0.9829, 0.9298], ["O", 0.1813, 0.1821, 0.4205], ["O", 0.5628, 0.7203, 0.4601], ["B", 0.6503, 0.2283, 0.9607], ["O", 0.3584, 0.9122, 0.7255], ["O", 0.5472, 0.289, 0.9569], ["B", 0.2139, 0.5378, 0.6067], ["O", 0.6955, 0.6431, 0.6162], ["O", 0.1668, 0.6277, 0.5126], ["O", 0.7454, 0.261, 0.9392], ["O", 0.1824, 0.0337, 0.8537], ["O", 0.0029, 0.7636, 0.7835], ["B", 0.8144, 0.4843, 0.4889], ["O", 0.0267, 0.7892, 0.6222], ["O", 0.9036, 0.75, 0.526], ["O", 0.514, 0.6016, 0.8408], ["O", 0.0986, 0.7299, 0.46], ["B", 0.9139, 0.9895, 0.7393], ["O", 0.0223, 0.5575, 0.4314], ["O", 0.5356, 0.7786, 0.6101], ["B", 0.9053, 0.0563, 0.5799], ["O", 0.657, 0.6115, 0.7244], ["O", 0.1257, 0.3909, 0.7583], ["O", 0.8431, 0.1394, 0.4874], ["O", 0.8471, 0.3714, 0.9857], ["O", 0.6276, 0.2665, 0.7594], ["O", 0.921, 0.7011, 0.7256], ["O", 0.5434, 0.4274, 0.7274], ["O", 0.2155, 0.5287, 0.5687], ["O", 0.5553, 0.5554, 0.7796], ["O", 0.8916, 0.3747, 0.4063], ["O", 0.75, 0.1886, 0.4306], ["O", 0.5798, 0.687, 0.6681], ["O", 0.9402, 0.9648, 0.7748], ["O", 0.7469, 0.8572, 0.9057], ["B", 0.3945, 0.8891, 0.5386], ["B", 0.9194, 0.2742, 0.6742], ["B", 0.44, 0.4874, 0.7125], ["O", 0.0791, 0.6008, 0.7544], ["B", 0.186, 0.8377, 0.5503], ["B", 0.9994, 0.6918, 0.7538], ["O", 0.9997, 0.2451, 0.6464], ["O", 0.3487, 0.0797, 0.7647], ["O", 0.9223, 0.9519, 0.5977], ["O", 0.3419, 0.5234, 0.7959], ["B", 0.9589, 0.6376, 0.873], ["O", 0.0906, 0.7893, 0.9505], ["B", 0.0173, 0.9097, 0.617], ["O", 0.4226, 0.9348, 0.6639], ["O", 0.3712, 0.9712, 0.5116], ["O", 0.5088, 0.8736, 0.5503], ["B", 0.1588, 0.356, 0.723]]}, "structure_after_r2scan": {"lattice_angstrom": [[11.361, 0.0, 0.0], [0.0, 11.361, 0.0], [0.0, 0.0, 36.335]], "sites_fractional": [["Ge", 0.9822, 0.9696, 0.3935], ["Ge", 0.2675, 0.2643, 0.3868], ["Ge", 0.9828, 0.484, 0.3885], ["Ge", 0.2712, 0.7573, 0.3829], ["Ge", 0.4663, 0.9681, 0.3905], ["Ge", 0.7794, 0.2756, 0.3897], ["Ge", 0.4749, 0.4683, 0.3896], ["Ge", 0.7733, 0.7624, 0.3863], ["Ge", 0.1283, 0.3782, 0.3513], ["Ge", 0.3755, 0.1189, 0.3513], ["Ge", 0.1221, 0.8724, 0.3514], ["Ge", 0.385, 0.6179, 0.3487], ["Ge", 0.6276, 0.3713, 0.3527], ["Ge", 0.8814, 0.1216, 0.3551], ["Ge", 0.6241, 0.8757, 0.3532], ["Ge", 0.8797, 0.6235, 0.3488], ["Ge", 0.0022, 0.2482, 0.3136], ["Ge", 0.2461, 0.9999, 0.3124], ["Ge", 0.0025, 0.7494, 0.3111], ["Ge", 0.2495, 0.502, 0.3115], ["Ge", 0.5025, 0.247, 0.313], ["Ge", 0.7502, 0.0036, 0.3142], ["Ge", 0.5059, 0.75, 0.312], ["Ge", 0.7463, 0.5, 0.3124], ["Ge", 0.125, 0.125, 0.2736], ["Ge", 0.375, 0.375, 0.2736], ["Ge", 0.125, 0.625, 0.2736], ["Ge", 0.375, 0.875, 0.2736], ["Ge", 0.625, 0.125, 0.2736], ["Ge", 0.875, 0.375, 0.2736], ["Ge", 0.625, 0.625, 0.2736], ["Ge", 0.875, 0.875, 0.2736], ["Ge", 0.0, 0.0, 0.2345], ["Ge", 0.25, 0.25, 0.2345], ["Ge", 0.0, 0.5, 0.2345], ["Ge", 0.25, 0.75, 0.2345], ["Ge", 0.5, 0.0, 0.2345], ["Ge", 0.75, 0.25, 0.2345], ["Ge", 0.5, 0.5, 0.2345], ["Ge", 0.75, 0.75, 0.2345], ["Ge", 0.125, 0.375, 0.1954], ["Ge", 0.375, 0.125, 0.1954], ["Ge", 0.125, 0.875, 0.1954], ["Ge", 0.375, 0.625, 0.1954], ["Ge", 0.625, 0.375, 0.1954], ["Ge", 0.875, 0.125, 0.1954], ["Ge", 0.625, 0.875, 0.1954], ["Ge", 0.875, 0.625, 0.1954], ["Ge", 0.0, 0.25, 0.1563], ["Ge", 0.25, 0.0, 0.1563], ["Ge", 0.0, 0.75, 0.1563], ["Ge", 0.25, 0.5, 0.1563], ["Ge", 0.5, 0.25, 0.1563], ["Ge", 0.75, 0.0, 0.1563], ["Ge", 0.5, 0.75, 0.1563], ["Ge", 0.75, 0.5, 0.1563], ["Ge", 0.125, 0.125, 0.1173], ["Ge", 0.375, 0.375, 0.1173], ["Ge", 0.125, 0.625, 0.1173], ["Ge", 0.375, 0.875, 0.1173], ["Ge", 0.625, 0.125, 0.1173], ["Ge", 0.875, 0.375, 0.1173], ["Ge", 0.625, 0.625, 0.1173], ["Ge", 0.875, 0.875, 0.1173], ["Ge", 0.0066, 0.9937, 0.0764], ["Ge", 0.2438, 0.2461, 0.0768], ["Ge", 0.9939, 0.5056, 0.0781], ["Ge", 0.2504, 0.7524, 0.0801], ["Ge", 0.4942, 0.0091, 0.0769], ["Ge", 0.7513, 0.2454, 0.0775], ["Ge", 0.5035, 0.4982, 0.0817], ["Ge", 0.7531, 0.7533, 0.0762], ["Ge", 0.115, 0.3757, 0.0401], ["Ge", 0.3665, 0.1312, 0.0334], ["Ge", 0.1504, 0.884, 0.0375], ["Ge", 0.382, 0.6247, 0.0456], ["Ge", 0.6137, 0.3703, 0.0424], ["Ge", 0.883, 0.1231, 0.0368], ["Ge", 0.6249, 0.8859, 0.0395], ["Ge", 0.8898, 0.6385, 0.0344], ["Ge", 0.9731, 0.2782, 0.9964], ["Ge", 0.2981, 0.9808, 0.9866], ["Ge", 0.0704, 0.7214, 0.999], ["Ge", 0.2542, 0.5016, 0.0101], ["Ge", 0.4559, 0.3012, 0.9991], ["Ge", 0.7366, 0.022, 0.9997], ["Ge", 0.4865, 0.762, 0.0064], ["Ge", 0.7494, 0.4955, 0.0099], ["B", 0.8015, 0.1921, 0.6266], ["O", 0.6657, 0.5385, 0.9711], ["O", 0.2193, 0.0845, 0.4703], ["O", 0.7761, 0.1328, 0.5965], ["B", 0.6279, 0.6322, 0.9511], ["B", 0.1544, 0.8461, 0.9417], ["O", 0.6976, 0.7564, 0.6998], ["B", 0.5681, 0.7166, 0.6307], ["B", 0.238, 0.0637, 0.5062], ["O", 0.5675, 0.9188, 0.4794], ["O", 0.368, 0.244, 0.7487], ["O", 0.0653, 0.6128, 0.6176], ["B", 0.9359, 0.8775, 0.8001], ["O", 0.6682, 0.5288, 0.8212], ["B", 0.8389, 0.6492, 0.5301], ["O", 0.5876, 0.9828, 0.9332], ["B", 0.6154, 0.6702, 0.6949], ["O", 0.1037, 0.1326, 0.5952], ["O", 0.6442, 0.1447, 0.9891], ["B", 0.2906, 0.8454, 0.647], ["O", 0.3533, 0.089, 0.7065], ["O", 0.2788, 0.8509, 0.5561], ["O", 0.6818, 0.4234, 0.7539], ["O", 0.3672, 0.7058, 0.7752], ["B", 0.3326, 0.1321, 0.7414], ["B", 0.5863, 0.4934, 0.744], ["O", 0.8454, 0.436, 0.924], ["B", 0.7956, 0.7795, 0.7201], ["O", 0.6351, 0.1126, 0.4787], ["O", 0.1075, 0.7351, 0.5669], ["B", 0.8183, 0.8316, 0.5007], ["O", 0.8365, 0.1062, 0.5361], ["B", 0.6522, 0.7474, 0.896], ["O", 0.8809, 0.0913, 0.7266], ["B", 0.1302, 0.7423, 0.4937], ["B", 0.165, 0.6376, 0.5496], ["O", 0.1804, 0.9578, 0.9545], ["O", 0.8487, 0.9439, 0.4946], ["B", 0.8408, 0.061, 0.5011], ["B", 0.7266, 0.1671, 0.4599], ["B", 0.2899, 0.0696, 0.859], ["B", 0.0692, 0.0852, 0.6284], ["O", 0.5156, 0.0471, 0.4295], ["O", 0.8726, 0.8647, 0.409], ["O", 0.2361, 0.767, 0.6319], ["O", 0.36, 0.8637, 0.4067], ["B", 0.3872, 0.5841, 0.7677], ["O", 0.0223, 0.937, 0.8933], ["O", 0.2433, 0.8705, 0.7891], ["O", 0.4054, 0.0443, 0.9551], ["O", 0.5261, 0.5421, 0.4294], ["B", 0.122, 0.0634, 0.5647], ["B", 0.691, 0.6897, 0.5785], ["B", 0.845, 0.203, 0.7327], ["B", 0.7662, 0.5265, 0.8453], ["O", 0.1634, 0.1088, 0.5328], ["O", 0.8682, 0.5565, 0.5073], ["B", 0.2494, 0.4158, 0.6568], ["B", 0.8999, 0.4266, 0.8874], ["B", 0.5693, 0.0262, 0.4624], ["B", 0.3221, 0.9762, 0.6986], ["O", 0.1159, 0.1228, 0.6613], ["O", 0.7231, 0.7785, 0.4846], ["O", 0.82, 0.6345, 0.8509], ["B", 0.4758, 0.2916, 0.7463], ["O", 0.1843, 0.3172, 0.6506], ["O", 0.207, 0.6851, 0.8173], ["B", 0.0444, 0.4882, 0.7455], ["O", 0.096, 0.9459, 0.5685], ["O", 0.7757, 0.6259, 0.5611], ["O", 0.3502, 0.4078, 0.9839], ["B", 0.1483, 0.0963, 0.4401], ["O", 0.5779, 0.757, 0.8667], ["B", 0.2756, 0.7573, 0.7925], ["O", 0.9948, 0.9923, 0.6311], ["O", 0.3847, 0.111, 0.8503], ["B", 0.0464, 0.7185, 0.601], ["O", 0.6284, 0.7741, 0.56], ["B", 0.1068, 0.6425, 0.4332], ["O", 0.9695, 0.3186, 0.8867], ["B", 0.9807, 0.8541, 0.8688], ["O", 0.9427, 0.9016, 0.836], ["B", 0.5317, 0.8282, 0.5758], ["B", 0.2682, 0.9455, 0.7608], ["O", 0.779, 0.2371, 0.7618], ["O", 0.417, 0.8897, 0.9097], ["O", 0.2007, 0.6454, 0.4099], ["O", 0.7324, 0.2124, 0.658], ["O", 0.3371, 0.4116, 0.6832], ["O", 0.6984, 0.6541, 0.4142], ["O", 0.3623, 0.8363, 0.9889], ["B", 0.6809, 0.3054, 0.7594], ["O", 0.6568, 0.6417, 0.9146], ["O", 0.2399, 0.5089, 0.6345], ["O", 0.9735, 0.532, 0.8823], ["O", 0.35, 0.555, 0.7319], ["O", 0.1322, 0.2504, 0.7109], ["B", 0.5594, 0.5605, 0.8143], ["O", 0.0071, 0.2549, 0.9501], ["O", 0.0605, 0.0153, 0.4338], ["O", 0.3724, 0.7146, 0.8789], ["B", 0.4773, 0.6936, 0.8625], ["O", 0.1619, 0.5999, 0.985], ["O", 0.7776, 0.9546, 0.9575], ["B", 0.5933, 0.6411, 0.4324], ["O", 0.2276, 0.7896, 0.917], ["B", 0.0105, 0.2427, 0.9117], ["B", 0.6135, 0.8115, 0.4727], ["B", 0.0895, 0.0351, 0.8874], ["B", 0.693, 0.9254, 0.932], ["O", 0.7515, 0.3712, 0.4948], ["O", 0.0678, 0.1432, 0.8993], ["O", 0.1259, 0.8478, 0.5108], ["B", 0.8026, 0.3576, 0.9465], ["O", 0.9809, 0.7393, 0.8775], ["O", 0.3696, 0.3658, 0.4075], ["O", 0.0821, 0.4644, 0.7094], ["O", 0.8714, 0.284, 0.705], ["O", 0.5557, 0.7187, 0.9644], ["B", 0.2459, 0.5803, 0.8119], ["O", 0.8055, 0.4254, 0.8589], ["B", 0.1457, 0.2312, 0.6733], ["O", 0.8293, 0.8946, 0.7205], ["B", 0.3379, 0.8026, 0.9036], ["B", 0.4669, 0.9721, 0.9324], ["O", 0.1675, 0.1886, 0.4165], ["O", 0.5494, 0.7292, 0.4543], ["B", 0.6387, 0.2262, 0.9613], ["O", 0.2793, 0.9028, 0.7254], ["O", 0.5357, 0.2863, 0.9573], ["B", 0.1688, 0.556, 0.6087], ["O", 0.6636, 0.6635, 0.6144], ["O", 0.1719, 0.6421, 0.5128], ["O", 0.7346, 0.2605, 0.9405], ["O", 0.1924, 0.014, 0.8668], ["O", 0.9732, 0.7715, 0.7859], ["B", 0.8085, 0.4593, 0.5009], ["O", 0.9665, 0.7975, 0.6114], ["O", 0.884, 0.7577, 0.5225], ["O", 0.475, 0.6042, 0.8367], ["O", 0.0949, 0.7304, 0.4588], ["B", 0.8701, 0.9824, 0.7425], ["O", 0.0226, 0.5579, 0.4302], ["O", 0.5011, 0.7971, 0.6115], ["B", 0.8288, 0.0621, 0.5705], ["O", 0.6019, 0.5783, 0.7178], ["O", 0.0557, 0.3758, 0.7612], ["O", 0.8376, 0.1384, 0.4719], ["O", 0.8372, 0.3742, 0.9858], ["O", 0.5741, 0.2452, 0.7605], ["O", 0.8566, 0.6898, 0.7365], ["O", 0.4858, 0.4018, 0.7284], ["O", 0.2032, 0.5511, 0.5721], ["O", 0.5129, 0.5447, 0.7768], ["O", 0.8809, 0.3814, 0.4065], ["O", 0.7024, 0.2274, 0.4288], ["O", 0.5392, 0.6854, 0.6658], ["O", 0.9002, 0.9689, 0.7782], ["O", 0.7203, 0.8395, 0.9071], ["B", 0.3627, 0.9245, 0.5429], ["B", 0.8411, 0.2549, 0.6704], ["B", 0.3837, 0.4602, 0.7128], ["O", 0.0176, 0.5885, 0.7627], ["B", 0.1554, 0.8558, 0.5485], ["B", 0.9474, 0.6869, 0.7612], ["O", 0.9078, 0.2468, 0.6382], ["O", 0.2821, 0.0627, 0.7678], ["O", 0.8654, 0.9517, 0.5803], ["O", 0.304, 0.5037, 0.7949], ["B", 0.9263, 0.6333, 0.8705], ["O", 0.0581, 0.786, 0.955], ["B", 0.9517, 0.9169, 0.6044], ["O", 0.3387, 0.9361, 0.6634], ["O", 0.3409, 0.0097, 0.5172], ["O", 0.4754, 0.911, 0.5559], ["B", 0.0931, 0.3514, 0.7255]]}, "definitions": "The barrier for holes is the channel's valence edge less the insulator's, and that for electrons is the insulator's conduction edge less the channel's. By our own rule, the glass's valence edge passes over one filled level for every 20 anions, which in oxides usually puts it 0.2 to 0.7 eV under the highest, and with nitrogen can put it further. Its conduction edge passes over up to as many empty levels that are spread over fewer than ten atoms.", "run_times": ["r²SCAN and HSE06 on the channel's crystal in our DFT code (8 atoms): 44 s on 16 vCPUs (Intel Xeon).", "melt, quench and vibrations of the glass with PET-MAD, 6 runs (130 atoms): 1,594 to 1,760 s each on 4 vCPUs (Intel Xeon).", "r²SCAN relaxation of the glass in our DFT code, 6 runs (130 atoms): 505 to 1,236 s each on 16 vCPUs (AMD EPYC, Intel Xeon).", "levels of the glass in our DFT code, once with HSE06 and twice with dielectric-dependent PBE0, 6 runs (130 atoms): 222 to 370 s each on 16 vCPUs (AMD EPYC, Intel Xeon).", "melt and quench of the insulator on the channel with PET-MAD, 10 runs (264 atoms): 1,296 to 1,881 s each on 16 vCPUs (AMD EPYC).", "r²SCAN relaxation of the stack in our DFT code, 10 runs (264 atoms): 231 to 494 s each on 16 vCPUs (AMD EPYC, Intel Xeon)."]}